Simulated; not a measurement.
{"formula": "AcAg2F6", "space_group": "C2/m", "property": "electric field gradients and quadrupole couplings", "method": {"name": "r²SCAN", "program": "dft", "known_error": "In our tests on 74 crystals, none a known magnet or with a U, 83 quadrupole couplings lay typically 10% from the measured ones, but small ones can be far off, and in four salts with nearly degenerate d orbitals Fe's Mössbauer splittings were mostly 1.6 to 3 times too large."}, "notes": ["The gradients are for atoms at rest. Vzz is the tensor's principal value of largest size. A site's number counts its element's sites in the structure's order.", "We haven't compared a gradient at Ac with measurement, so the known error doesn't cover it.", "The gradients are those of the magnetic state, whose order, uneven filling of the orbitals or slight distortion can give a site a gradient or an asymmetry that the structure's symmetry forbids. Where it makes a site's atoms differ, the largest is given.", "The values leave out spin–orbit coupling.", "The remaining notes are on the crystal's structure and ground state.", "Without a U, r²SCAN can turn an insulating oxide or halide with moments into a metal.", "r²SCAN can give a metal moments that are too large, or that the real one lacks, and can choose the wrong order."], "caution": "Some of these results are doubtful; see the notes after them.", "structure": {"cell": {"a": 13.805, "b": 4.573, "c": 4.615, "beta": 104.61}, "sites": [["Ag", "4i", 0.2517, 0, 0.7008], ["Ac", "2a", 0, 0, 0], ["F", "4i", 0.0918, 0, 0.5754], ["F", "4i", 0.2005, 0, 0.1519], ["F", "4i", 0.4118, 0, 0.8511]], "relaxed_in": "r²SCAN", "starting_structure": "a calculated one from the Alexandria database"}, "values": {"sites": {"Ag": {"Vzz_1e21_V_per_m2": 4.46, "asymmetry": 0.31}, "Ac": {"Vzz_1e21_V_per_m2": -9.98, "asymmetry": 0.16, "Vzz_axis": "at 85° to its shortest bond (to F)"}, "F1": {"Vzz_1e21_V_per_m2": 7.0, "asymmetry": 0.46}, "F2": {"Vzz_1e21_V_per_m2": -2.11, "asymmetry": 0.6}, "F3": {"Vzz_1e21_V_per_m2": 6.67, "asymmetry": 0.48}}}, "ground_state": {"method": "r²SCAN", "program": "dft", "energy_above_hull_meV_per_atom": 66, "magnetic_order": "ferromagnetic"}, "notes_on_the_results": {"notes": ["At Ag, F1, F2 and F3, a coarser mesh of k-points may change the gradient by up to a quarter, or by 0.04 × 10²¹ V/m² where it is small."]}, "run_times": {"this_property": ["r²SCAN single point with electric field gradients, 2 runs (9 atoms, spin-polarised): 2.6 min (1,536 k-points) and 2.7 min (3,087 k-points) on 16 vCPUs (Intel Xeon)."]}}